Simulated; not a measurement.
{"formula": "Cs2NaErCl6", "space_group": "Fm-3m", "property": "orbital make-up of the electronic states", "method": {"name": "r²SCAN+rVV10, with Löwdin's projections of the states", "program": "our DFT code", "known_error": "In our tests on 61 crystals, our DFT code and VASP agreed within 0.05 eV on a centre and 1 point on a share nine times in ten, but another choice of orbitals often changes a share by 10 to 60% of itself, and typically moves a centre by 0.1 eV, or by 0.3 for an early metal's d and 0.7 for a metal's p."}, "notes": ["Our DFT code projects the states on free atoms' orbitals, made orthogonal by Löwdin's method, and our own script averages over energy, so counts and shares are approximate.", "A shell's centre is the mean energy of the middle 80% of its filled states, over all its element's atoms, and its marks are the means around their 10% and 90% points. Its count includes its share of the bonds, so a formally empty shell has one too.", "Energies are from the valence-band top, and states are counted down to −17 eV. A shell may have gaps between its marks, so its centre is a mean and needn't be a level. Weight in a distant band can pull a mark far out, and the centre too.", "The shares of the highest filled and the lowest empty state are means over any states that are degenerate with them. Those within 0.3 eV can differ, since a flatter band nearby can outweigh that state.", "The rest of the states lies in shells that aren't named, such as most elements' outer s, or in no orbital, as between the atoms. Most metals' empty p shells aren't projected on, so their neighbours' counts and shares take in part of that weight.", "The empty d shell of Cs isn't projected on, so the other atoms' shares take in part of that weight.", "The d shell of Er is wide enough to take in part of the neighbours' states, so its weight in the filled states can be too high.", "These states are calculated without spin–orbit coupling, which would split Cs 5p.", "The remaining notes are on the crystal's structure and ground state.", "Er is calculated as trivalent, with its 4f electrons held in the core, so their moment and levels are left out. Its PAW file is pslibrary's, regenerated with an added f projector that was set by agreement with VASP.", "The gap in r²SCAN+rVV10 is usually too narrow, but the 4f levels that are left out, above all Pr's and Tb's, can really lie inside a wide gap, and make the real one narrower still."], "structure": {"cell": {"a": 10.59}, "sites": [["Cs", "8c", 0.25, 0.25, 0.25], ["Na", "4a", 0, 0, 0], ["Er", "4b", 0.5, 0.5, 0.5], ["Cl", "24e", 0.2555, 0, 0]], "relaxed_in": "r²SCAN+rVV10", "starting_structure": "a calculated one from the Materials Project"}, "values": {"filled_shells": {"Cs 5p": {"electrons_per_atom": 6.0, "centre_eV": -5.79, "lower_mark_eV": -5.9, "upper_mark_eV": -5.7}, "Er 5d": {"electrons_per_atom": 1.7, "centre_eV": null, "lower_mark_eV": null, "upper_mark_eV": -1.2}, "Cl 3p": {"electrons_per_atom": 5.6, "centre_eV": -1.02, "lower_mark_eV": -2.1, "upper_mark_eV": -0.3}}, "shares_within_0.3_eV_of_the_valence_band_top_percent": {"Cl 3p": 99, "the rest": 1}, "shares_within_0.3_eV_of_the_conduction_band_bottom_percent": {"Er 5d": 74, "Cl 3p": 9, "the rest": 16}, "shares_of_the_highest_filled_state_percent": {"Cl 3p": 100}, "shares_of_the_lowest_empty_state_percent": {"Er 5d": 70, "Cl 3p": 10, "the rest": 20}}, "ground_state": {"method": "r²SCAN+rVV10", "program": "our DFT code", "energy_above_hull_meV_per_atom": 0, "magnetic_order_without_4f_moments": "none"}, "notes_on_the_results": {"notes": ["Part of Er 5d lies far down, among the s bands, which pull its lower mark down to −13.2 eV, and can pull its centre too, which comes out at −3.45 eV, so neither is given as a value.", "The highest energy at which Cs 5p holds most of the states is −5.67 eV, and the next band begins 2.70 eV above that."]}, "run_times": {"this_property": ["Our DFT code, r²SCAN+rVV10 single point with density of states (10 atoms, 4×4×4 k-mesh, 9×9×9 k-mesh for the density of states): 9 s on 16 vCPUs (AMD EPYC)."]}}